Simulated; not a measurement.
{"formula": "BaAgAuSb2", "space_group": "I-4m2", "property": "orbital make-up of the electronic states", "method": {"name": "r²SCAN+rVV10, with Löwdin's projections of the states", "program": "our DFT code", "known_error": "In our tests on 61 crystals, our DFT code and VASP agreed within 0.05 eV on a centre and 1 point on a share nine times in ten, but another choice of orbitals often changes a share by 10 to 60% of itself, and typically moves a centre by 0.1 eV, or by 0.3 for an early metal's d and 0.7 for a metal's p."}, "notes": ["Our DFT code projects the states on free atoms' orbitals, made orthogonal by Löwdin's method, and our own script averages over energy, so counts and shares are approximate.", "A shell's centre is the mean energy of the middle 80% of its filled states, over all its element's atoms, and its marks are the means around their 10% and 90% points. Its count includes its share of the bonds, so a formally empty shell has one too.", "Energies are from the Fermi level, and states are counted down to −12 eV, or −17 for Ba 5p, Sb 5s and Sb 5p. A shell may have gaps between its marks, so its centre is a mean and needn't be a level. Weight in a distant band can pull a mark far out, and the centre too.", "Densities of states are of both spins, and are converged to about 5%, except beside narrow peaks and in dips. Those at the Fermi level are averaged over about 0.1 eV, so beside a steep edge they take in its tail.", "The rest of the states lies in shells that aren't named, such as most elements' outer s, or in no orbital, as between the atoms. Most metals' empty p shells aren't projected on, so their neighbours' counts and shares take in part of that weight.", "The empty d shell of Ba is projected on for the shares, and not for the counts.", "The d shell of Ba is wide enough to take in part of the neighbours' states, so its weight at the Fermi level can be too high.", "These states are calculated without spin–orbit coupling, which would split Au 5d, Ba 5p and Sb 5p."], "structure": {"cell": {"a": 4.889, "c": 11.274}, "sites": [["Ba", "2a", 0, 0, 0], ["Ag", "2c", 0, 0.5, 0.25], ["Au", "2d", 0, 0.5, 0.75], ["Sb", "4e", 0, 0, 0.373]], "relaxed_in": "r²SCAN+rVV10", "starting_structure": "a calculated one from the Alexandria database"}, "values": {"filled_shells": {"Ba 5p": {"electrons_per_atom": 6.0, "centre_eV": -14.37, "lower_mark_eV": -14.5, "upper_mark_eV": -14.0}, "Ag 4d": {"electrons_per_atom": 9.9, "centre_eV": -5.43, "lower_mark_eV": -6.1, "upper_mark_eV": -4.3}, "Au 5d": {"electrons_per_atom": 9.8, "centre_eV": -5.08, "lower_mark_eV": -6.0, "upper_mark_eV": -3.4}, "Sb 5s": {"electrons_per_atom": 1.7, "centre_eV": -10.06, "lower_mark_eV": -11.5, "upper_mark_eV": -4.1}, "Sb 5p": {"electrons_per_atom": 4.0, "centre_eV": -3.58, "lower_mark_eV": -6.7, "upper_mark_eV": -1.1}}, "states_at_the_fermi_level_per_eV_per_atom": 0.25, "mean_states_per_eV_per_atom_in_ranges_from_the_fermi_level": {"−1.5 to 0 eV": 0.28, "−0.3 to 0 eV": 0.18, "0 to 0.3 eV": 0.42, "0 to 1.5 eV": 0.39}, "shares_at_the_fermi_level_percent": {"Sb 5p": 43, "Ba 5d": 21, "Sb 5s": 6, "Au 5d": 5, "Ag 4d": 3, "the rest": 22}, "states_at_the_fermi_level_per_eV_per_atom_of_its_element": {"Ba 5d": 0.26, "Ag 4d": 0.038, "Au 5d": 0.064, "Sb 5s": 0.038, "Sb 5p": 0.26}}, "ground_state": {"method": "r²SCAN+rVV10", "program": "our DFT code", "energy_above_hull_meV_per_atom": 63, "magnetic_order": "none"}, "notes_on_the_results": {"notes": ["Within 1.5 eV of the Fermi level the density of states, per eV and atom and averaged over about 0.1 eV, is highest (0.56) at +0.30 eV. Within 1.5 eV of the Fermi level it is lowest (0.15) at −0.25 eV."]}, "run_times": {"this_property": ["Our DFT code, r²SCAN+rVV10 single point with density of states, 2 runs (5 atoms, 8×8×8 k-mesh, 15×15×15 k-mesh for the density of states): 19 to 35 s each on 16 vCPUs.", "Of these, the runs added for the analysis of the shells (methods run: r²SCAN+rVV10) used 9.3 vCPU-minutes.", "Of these, the runs added for the analysis of the Fermi level (methods run: r²SCAN+rVV10) used 5.1 vCPU-minutes.", "A calculation may also rest on runs that weren't added for it."]}}